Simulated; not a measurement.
{"formula": "La4BiAs3", "space_group": "Pmmm", "property": "electric field gradients and quadrupole couplings", "method": {"name": "r²SCAN+rVV10", "program": "dft", "known_error": "In our tests on 74 crystals, 83 quadrupole couplings of various elements lay typically 10% from the measured ones, and within 25% four times in five, though small ones can be far off."}, "notes": ["The gradients are for atoms at rest. Vzz is the tensor's principal value of largest size. A coupling is the size of eQVzz/h, for the isotope's tabulated quadrupole moment Q (Stone, IAEA, INDC(NDS)-0833, 2021, and for Bi arXiv:2503.19488). A site's number counts its element's sites in the structure's order. The gradients are calculated with harder PAW data than usual, which can change the gradients at elements other than Bi by about a tenth.", "Spin–orbit coupling is left out, which can move the gradients at and beside Bi. In our tests it moved some heavy elements' by next to nothing, and Bi's in Bi₂Se₃ by over half."], "caution": "The crystal's structure or ground state is in some doubt; see the notes after the results.", "structure": {"cell": {"a": 4.431, "b": 6.308, "c": 8.914}, "sites": [["La", "1a", 0, 0, 0], ["La", "1c", 0, 0, 0.5], ["La", "2t", 0.5, 0.5, 0.2651], ["Bi", "1e", 0, 0.5, 0], ["As", "1g", 0, 0.5, 0.5], ["As", "2s", 0.5, 0, 0.2529]], "relaxed_in": "r²SCAN+rVV10", "starting_structure": "a calculated one from the Alexandria database"}, "values": {"sites": {"La1": {"Vzz_1e21_V_per_m2": -1.87, "asymmetry": 0.42, "isotope": "139La", "quadrupole_coupling_size_MHz": 9.33, "highest_NQR_line_MHz": 1.96}, "La2": {"Vzz_1e21_V_per_m2": 2.22, "asymmetry": 0.17, "isotope": "139La", "quadrupole_coupling_size_MHz": 11.0, "highest_NQR_line_MHz": 2.36}, "La3": {"Vzz_1e21_V_per_m2": 1.0, "asymmetry": 0.63, "isotope": "139La", "quadrupole_coupling_size_MHz": 4.98, "highest_NQR_line_MHz": 1.02}, "Bi": {"Vzz_1e21_V_per_m2": -5.82, "asymmetry": 0.76, "Vzz_axis": "along b (towards a neighbouring La)", "isotope": "209Bi", "quadrupole_coupling_size_MHz": 59.4, "highest_NQR_line_MHz": 9.42}, "As1": {"Vzz_1e21_V_per_m2": 1.96, "asymmetry": 0.29, "isotope": "75As", "quadrupole_coupling_size_MHz": 14.7, "highest_NQR_line_MHz": 7.45}, "As2": {"Vzz_1e21_V_per_m2": 0.68, "asymmetry": 0.34, "isotope": "75As", "quadrupole_coupling_size_MHz": 5.1, "highest_NQR_line_MHz": 2.6}}}, "ground_state": {"method": "r²SCAN+rVV10", "program": "dft", "energy_above_hull_meV_per_atom": 37, "magnetic_order": "none"}, "notes_on_the_results": {"notes": ["By Löwdin's projections, Bi's p orbital along the axis of Vzz holds 1.27 electrons, and the two across it 1.28 each on average. These counts move charge from anions to cations, so they compare only between sites with like neighbours, and to about 0.03 electron. In our tests an imbalance of under 0.2 electron followed the gradient poorly.", "At La1, La2, La3, As1 and As2, a coarser mesh of k-points may change the gradient by up to a quarter, or by 0.04 × 10²¹ V/m² where it is small.", "The remaining notes are on the crystal's structure and ground state.", "The ground state's bands, in r²SCAN+rVV10, touch or overlap only slightly, and that functional can close a real gap.", "Spin–orbit coupling takes the ground state's density of states at the Fermi level from 0.04 to 0.07 per eV per atom."]}, "run_times": {"this_property": ["r²SCAN+rVV10 single point with electric field gradients, 2 runs (8 atoms, 800 eV cutoff): 38 s (700 k-points) and 95 s (1,638 k-points) on 16 vCPUs (AMD EPYC).", "r²SCAN+rVV10 single point (8 atoms, 336 k-points): 53 s on 4 vCPUs (AMD EPYC).", "Together these used 39 vCPU-minutes."]}}